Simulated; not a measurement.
{"formula": "Sc5Ga6Al", "space_group": "Immm", "property": "relaxed structure and formation energy", "method": {"name": "r²SCAN", "program": "dft", "known_error": "On alloys and other crystals with few anions or none in our tests, it missed measured formation enthalpies by 0.05 eV per atom and volumes by 1.5% on average. Its competing phases and elements may have used any of our builds. Put on one zero, their energies agreed within 0.13 meV per atom in nine of ten, but about one magnetic run in fifty ended in another state."}, "notes": ["A learned potential took the relaxation's first steps, and DFT finished it. No distortion of lower symmetry was looked for, except any that an order of spins or orbitals brings, so the crystal may be unstable against one.", "The hull is built from a list of measured and predicted phases of these elements, in the same method. Most of those were relaxed by a learned potential and then loosely by DFT, which in a few left the potential's cell as it was.", "In our tests the cohesive energies of 22 transition metals missed by 0.4 eV per atom on average, and a compound carries its elements' errors in proportion.", "The states at the Fermi level are averaged over about 0.1 eV.", "A label such as Sc1 counts that element's sites, in the structure's order.", "The formation energy is relative to hcp Sc (ferromagnetic in r²SCAN, unlike the real metal; the moments lower that metal by about 40 meV per Sc atom), α-Ga and fcc Al.", "Our list of phases has no other structure of this formula, so none was compared."], "caution": "Some of these results are doubtful; see the notes after them.", "values": {"formation_energy_eV_per_atom": -0.56, "energy_above_hull_meV_per_atom": 105, "cohesive_energy_eV_per_atom": 3.96, "band_gap_eV": 0.0, "states_at_fermi_level_per_eV_per_atom": 0.47, "unenhanced_sommerfeld_coefficient_mJ_per_K2_per_mol_of_atoms": 1.12, "density_g_per_cm3": 5.1, "volume_Å3_per_atom": 18.19, "magnetic_order": "antiferromagnetic", "kind_of_order_is_decided_in_this_method": false, "net_moment_μB_per_formula_unit": 0.0, "dimensions_of_bonding": 3, "is_polar": false, "nearest_neighbours_Å": {"Sc–Ga": 2.82, "Sc–Al": 2.85}, "neighbours": {"Sc1": "8 Ga (4 at 2.89 and 4 at 2.96 Å) and 4 Sc at 3.02 Å [cuboctahedron]", "Sc2": "8 Ga (2 at 2.82, 4 at 2.95 and 2 at 3.04 Å), 2 Al at 2.85 Å and 2 Sc at 3.14 Å [cuboctahedron]", "Sc3": "8 Ga (6 at 2.90 and 2 at 2.93 Å) and 4 Sc (2 at 3.02 and 2 at 3.14 Å) [cuboctahedron]", "Ga1": "6 Sc (2 at 2.82, 2 at 2.89 and 2 at 2.93 Å), 2 Al at 2.95 Å and 4 Ga at 3.04 Å [cuboctahedron]", "Ga2": "7 Sc at 2.90 to 3.04 Å, 4 Ga (2 at 2.92 and 2 at 3.04 Å) and 1 Al at 3.00 Å [cuboctahedron]", "Al": "4 Sc at 2.85 Å and 8 Ga (4 at 2.95 and 4 at 3.00 Å) [cuboctahedron]"}, "lowest_mixture_of_other_formulas": [{"formula": "Sc2Ga2Al", "space_group": "P4/mbm", "share_of_atoms": 0.417, "formation_energy_eV_per_atom": -0.663, "structure_is_from": "Alexandria"}, {"formula": "Sc3Ga5", "space_group": "Pnma", "share_of_atoms": 0.333, "formation_energy_eV_per_atom": -0.655, "structure_is_from": "the Materials Project"}, {"formula": "ScGa", "space_group": "Cmcm", "share_of_atoms": 0.25, "formation_energy_eV_per_atom": -0.683, "structure_is_from": "the Materials Project"}], "energy_above_that_mixture_meV_per_atom": 105}, "structure": {"cell": {"a": 4.221, "b": 8.076, "c": 12.809}, "sites": [["Sc", "2a", 0, 0, 0], ["Sc", "4i", 0, 0, 0.3507], ["Sc", "4j", 0.5, 0, 0.169], ["Ga", "4h", 0, 0.2561, 0.5], ["Ga", "8l", 0, 0.2464, 0.171], ["Al", "2d", 0.5, 0, 0.5]], "relaxed_in": "r²SCAN", "before_relaxation": {"source": "a calculated one from the Alexandria database", "space_group": "Immm", "cell": {"a": 4.259, "b": 8.069, "c": 12.938}, "sites": [["Sc", "2a", 0, 0, 0], ["Sc", "4i", 0, 0, 0.352], ["Sc", "4j", 0.5, 0, 0.1709], ["Ga", "4h", 0, 0.2582, 0.5], ["Ga", "8l", 0, 0.2459, 0.1699], ["Al", "2d", 0.5, 0, 0.5]]}}, "notes_on_the_results": {"notes": ["The magnetic order is undecided, since the lowest states are too close to rank with confidence. DFT often gives a metal weak moments that the real one lacks, so this one's may not be real."]}, "run_times": {"relaxation_and_ground_state": ["The learned potential PET-MAD, first guess at the structure, which DFT may not use (12 atoms): 15 s on 4 vCPUs (AMD EPYC).", "r²SCAN single point, 2 runs (12 atoms): 12 s (225 k-points, light settings) and 14 s (48 k-points, spin-polarised) on 4 vCPUs (AMD EPYC).", "r²SCAN single point, 8 runs (spin-polarised): from 9 s (12 atoms, 320 k-points, light settings) to 58 s (24 atoms, 144 k-points, light settings) on 16 vCPUs (AMD EPYC), summing to 3.4 min.", "r²SCAN relaxation (12 atoms, 189 k-points, spin-polarised, 5 steps): 14 s on 16 vCPUs (AMD EPYC).", "r²SCAN single point with band energies (24 atoms, 192 k-points, bands at 117 k-points, spin-polarised): 66 s on 16 vCPUs (AMD EPYC).", "Together these used 79 vCPU-minutes."]}}